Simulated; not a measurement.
{"formula": "CaYRh", "space_group": "I4mm", "property": "electric field gradients and quadrupole couplings", "method": {"name": "r²SCAN+rVV10", "program": "dft", "known_error": "These runs use the DFT code's usual PAW data, as the ground state did."}, "notes": ["The gradients are for atoms at rest. Vzz is the tensor's principal value of largest size. A coupling is the size of eQVzz/h, for the isotope's tabulated quadrupole moment Q (Stone, IAEA, INDC(NDS)-0833, 2021).", "The gradients are those of the magnetic state, whose order, uneven filling of the orbitals or slight distortion can give a site a gradient or an asymmetry that the structure's symmetry forbids. Where it makes a site's atoms differ, the largest is given. An NQR line leaves out the hyperfine field of that order, which would split it."], "caution": "Some of these results are doubtful; see the notes after them.", "values": {"sites": {"Ca": {"Vzz_1e21_V_per_m2": -1.34, "asymmetry": 0.0, "Vzz_axis": "along c (towards a neighbouring Y)", "isotope": "43Ca", "quadrupole_coupling_size_MHz": 1.32, "highest_NQR_line_MHz": 0.283}, "Y": {"Vzz_1e21_V_per_m2": 0.73, "asymmetry": 0.0}, "Rh": {"Vzz_1e21_V_per_m2": 2.52, "asymmetry": 0.0}}}, "structure": {"cell": {"a": 3.416, "c": 13.204}, "sites": [["Ca", "2a", 0, 0, 0], ["Y", "2a", 0, 0, 0.2543], ["Rh", "2a", 0, 0, 0.6406]], "relaxed_in": "r²SCAN+rVV10", "starting_structure": "a calculated one from the Alexandria database"}, "ground_state": {"method": "r²SCAN+rVV10", "program": "dft", "energy_above_hull_meV_per_atom": 124, "magnetic_order": "ferromagnetic", "kind_of_order_is_decided_in_this_method": false}, "notes_on_the_results": {"notes": ["At Y and Rh, a coarser mesh of k-points may change the gradient by up to a quarter, or by 0.04 × 10²¹ V/m² where it is small.", "The remaining notes are on the crystal's structure and ground state.", "The magnetic order is undecided, since the lowest states are too close to rank with confidence. DFT often gives a metal weak moments that the real one lacks, so this one's may not be real."]}, "run_times": {"this_property": ["r²SCAN+rVV10 single point with electric field gradients (3 atoms, 13,824 k-points, spin-polarised): 15 min on 4 vCPUs (Intel Xeon).", "r²SCAN+rVV10 single point with electric field gradients on a coarser k-mesh as a check (3 atoms, 6,561 k-points, spin-polarised): 6.5 min on 4 vCPUs (Intel Xeon).", "Together these used 87 vCPU-minutes."]}}